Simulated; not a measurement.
{"formula": "LaNiIrSn2", "space_group": "P4/nmm", "property": "relaxed structure and formation energy", "method": {"name": "r²SCAN", "program": "dft", "known_error": "On alloys and other crystals with few anions or none in our tests, it missed measured formation enthalpies by 0.05 eV per atom and volumes by 1.5% on average. Its competing phases and elements may have used any of our builds. Put on one zero, their energies agreed within 0.13 meV per atom in nine of ten, but about one magnetic run in fifty ended in another state."}, "notes": ["A learned potential took the relaxation's first steps, and DFT finished it. No distortion of lower symmetry was looked for, except any that an order of spins or orbitals brings, so the crystal may be unstable against one.", "The values with spin–orbit coupling rest on a further run, with no atom moved. All the others leave it out.", "The hull is built from a list of measured and predicted phases of these elements, in the same method. Most of those were relaxed by a learned potential and then loosely by DFT, which in a few left the potential's cell as it was.", "In our tests the cohesive energies of 22 transition metals missed by 0.4 eV per atom on average, and a compound carries its elements' errors in proportion.", "The states at the Fermi level are averaged over about 0.1 eV.", "A label such as Sn1 counts that element's sites, in the structure's order.", "The formation energy is relative to double hcp La, ferromagnetic fcc Ni, fcc Ir and grey Sn.", "Our list of phases has no other structure of this formula, so none was compared.", "r²SCAN puts grey tin, the reference for Sn, about 0.1 eV per atom too far below white tin, the metal (against the real difference in Mehl et al., arXiv:2010.07168). So a metal's formation energy can be about 0.1 eV too high for each Sn atom, as our fit to measured intermetallics also finds, with a wide scatter. That changes its energy above the hull only where elemental Sn is a competing phase."], "structure": {"origin_choice": 2, "cell": {"a": 4.45, "c": 10.521}, "sites": [["La", "2c", 0.25, 0.25, 0.247], ["Ni", "2c", 0.25, 0.25, 0.6234], ["Ir", "2a", 0.75, 0.25, 0], ["Sn", "2b", 0.75, 0.25, 0.5], ["Sn", "2c", 0.25, 0.25, 0.8619]], "relaxed_in": "r²SCAN", "before_relaxation": {"source": "a calculated one from the Open Quantum Materials Database", "space_group": "P4/nmm", "origin_choice": 2, "cell": {"a": 4.472, "c": 10.566}, "sites": [["La", "2c", 0.25, 0.25, 0.2459], ["Ni", "2c", 0.25, 0.25, 0.6236], ["Ir", "2a", 0.75, 0.25, 0], ["Sn", "2b", 0.75, 0.25, 0.5], ["Sn", "2c", 0.25, 0.25, 0.8609]]}}, "values": {"formation_energy_eV_per_atom": -0.643, "energy_above_hull_meV_per_atom": 0, "cohesive_energy_eV_per_atom": 5.09, "band_gap_eV": 0.0, "states_at_fermi_level_per_eV_per_atom": 0.43, "unenhanced_sommerfeld_coefficient_mJ_per_K2_per_mol_of_atoms": 1.01, "density_g_per_cm3": 10.0, "volume_Å3_per_atom": 20.83, "magnetic_order": "none", "formation_energy_with_spin_orbit_eV_per_atom": -0.635, "band_gap_with_spin_orbit_eV": 0.0, "states_at_fermi_level_with_spin_orbit_per_eV_per_atom": 0.43, "dimensions_of_bonding": 3, "is_polar": false, "nearest_neighbours_Å": {"Ni–Sn": 2.51, "Ir–Sn": 2.66, "La–Sn": 3.35}, "neighbours": {"La": "8 Sn (4 at 3.35 and 4 at 3.47 Å), 4 Ir at 3.42 Å and 4 Ni at 3.43 Å [1 more Sn at 4.05 Å]", "Ni": "5 Sn (1 at 2.51 and 4 at 2.58 Å) and 4 La at 3.43 Å", "Ir": "4 Sn at 2.66 Å, 4 Ir at 3.15 Å and 4 La at 3.42 Å", "Sn1": "4 Ni at 2.58 Å, 4 Sn at 3.15 Å and 4 La at 3.47 Å [distorted cuboctahedron]", "Sn2": "1 Ni at 2.51 Å, 4 Ir at 2.66 Å and 4 La at 3.35 Å"}, "lowest_mixture_of_other_formulas": [{"formula": "LaIrSn", "space_group": "P-62m", "share_of_atoms": 0.4, "formation_energy_eV_per_atom": -0.883, "structure_is_from": "the Materials Project"}, {"formula": "Ni3Sn2", "space_group": "Pnma", "share_of_atoms": 0.333, "formation_energy_eV_per_atom": -0.215, "structure_is_from": "the Materials Project"}, {"formula": "LaIrSn2", "space_group": "Cmcm", "share_of_atoms": 0.267, "formation_energy_eV_per_atom": -0.779, "structure_is_by_analogy": true}], "energy_above_that_mixture_meV_per_atom": -10}, "notes_on_the_results": {"notes": ["The relaxed crystal is itself among the listed phases, one from OQMD.", "No lower state came from starting with parallel or opposed spins."]}, "run_times": {"relaxation_and_ground_state": ["The learned potential PET-OMat, first guess at the structure, which DFT may not use (10 atoms): 9 s on 4 vCPUs (AMD EPYC).", "r²SCAN single point, 9 runs: from 6 s (10 atoms, 144 k-points, light settings) to 51 s (20 atoms, 72 k-points, spin-polarised, light settings) on 4 vCPUs (AMD EPYC), summing to 3.5 min.", "r²SCAN single point, 2 runs (20 atoms, 72 k-points, spin-polarised, light settings): 20 to 22 s each on 16 vCPUs (AMD EPYC).", "r²SCAN relaxation, 2 runs (10 atoms, 5 steps): 11 s (196 k-points) and 13 s (432 k-points) on 16 vCPUs (AMD EPYC).", "r²SCAN single point with band energies (10 atoms, 256 k-points, bands at 121 k-points): 11 s on 16 vCPUs (AMD EPYC).", "r²SCAN single point with density of states (10 atoms, 147 k-points, 1,176-point k-mesh for the density of states): 9 s on 16 vCPUs (AMD EPYC).", "r²SCAN+SOC single point with density of states (10 atoms, 147 k-points, 1,176-point k-mesh for the density of states): 34 s on 16 vCPUs (AMD EPYC).", "Together these used 47 vCPU-minutes."]}}